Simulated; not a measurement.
{"formula": "YNiC2", "space_group": "Amm2", "property": "relaxed structure and ground state", "method": {"name": "B3LYP", "program": "dft", "in_general": "The crystal is relaxed with density functional theory in a plane-wave PAW code, using B3LYP, a hybrid functional that was fitted to molecules, with a fifth of exact exchange, with spin. DFT starts from a learned potential's guess (PET-MAD or PET-OMat) where that lies near the starting structure, and from the starting structure too where the guess goes far. A few collinear magnetic orders are tried wherever a moment survives, and the relaxation keeps the starting symmetry unless such an order lowers it. All this is at 0 K, for perfectly ordered crystals, without zero-point energy, spin–orbit coupling, a Hubbard U or long-range dispersion forces. Here r²SCAN relaxes each crystal first and searches its magnetic orders. B3LYP then relaxes it again on a coarser k-mesh, and its energy is corrected to the usual mesh by the change that r²SCAN shows between the two. In HSE06, where we tested it, that leaves an error of about 2 meV per atom in an insulator, and up to 20 in a metal. Where both functionals give a crystal no moments and a gap of over 0.15 eV, and r²SCAN shows that the coarser mesh displaces its structure, that is corrected in the same way.", "caveats": ["Elemental Ni's magnetic order and energy are in doubt, since its d orbitals have several states. In our tests in HSE06, a ferromagnet of lower symmetry lay 0.05 eV per atom below the cubic one that was compared."]}, "notes": ["B3LYP began from r²SCAN's result, and ran on a coarser k-mesh. Its energy is corrected to the usual mesh by the change that r²SCAN shows between the two, which in a metal leaves it uncertain by 5 to 20 meV per atom.", "Elemental Ni's magnetic order and energy are in doubt, since its d orbitals have several states. In our tests in HSE06, a ferromagnet of lower symmetry lay 0.05 eV per atom below the cubic one that was compared."], "values": {"volume_Å3_per_atom": 12.45, "density_g_per_cm3": 5.72, "formation_energy_eV_per_atom": -0.412, "band_gap_eV": 0.0, "magnetic_order": "none"}, "structure": {"cell": {"a": 3.646, "b": 4.504, "c": 6.065}, "sites": [["Y", "2a", 0, 0, 0], ["Ni", "2b", 0.5, 0, 0.391], ["C", "4e", 0.5, 0.1498, 0.6996]], "relaxed_in": "B3LYP", "starting_structure": "a calculated one from the Materials Project", "before_relaxation": {"space_group": "Amm2", "cell": {"a": 3.611, "b": 4.486, "c": 5.982}, "sites": [["Y", "2a", 0, 0, 0], ["Ni", "2b", 0.5, 0, 0.3897], ["C", "4e", 0.5, 0.1526, 0.6999]]}}, "notes_on_the_results": {"notes": ["Relaxed YNiC₂: space group Amm2, 4 atoms in the primitive cell, 12.45 Å³ per atom, 5.72 g/cm³", "Neighbours: Y has 8 C (4 at 2.66 and 4 at 2.70 Å) and 6 Ni (4 at 2.97 and 2 at 2.99 Å). Ni has 4 C (2 at 1.96 and 2 at 1.99 Å) and 6 Y (4 at 2.97 and 2 at 2.99 Å). C has 1 C at 1.35 Å, 2 Ni at 1.96 and 1.99 Å and 4 Y (2 at 2.66 and 2 at 2.70 Å). The shortest Y–Y distance is 3.65 Å and Ni–Ni 3.65 Å.", "Formation energy: −0.412 eV per atom, from hcp Y (space group P6_3/mmc, antiferromagnetic in the lowest state that our search found in B3LYP, unlike the real metal), ferromagnetic fcc Ni (space group Fm-3m) and graphite (space group P6_3/mmc).", "Magnetism: no moments. No lower state with moments came from a search in r²SCAN, or from a start with high spins in B3LYP.", "r²SCAN had relaxed the crystal to 12.11 Å³ per atom.", "Band gap (B3LYP): none, so it is a metal."]}, "run_times": {"this_calculation": ["r²SCAN single point, 6 runs (4 atoms): from 6 s (640 k-points, light settings) to 34 s (4,050 k-points) on 4 vCPUs, summing to 77 s.", "r²SCAN relaxation (4 atoms, 800 k-points, 6 steps): 13 s on 4 vCPUs (AMD EPYC).", "r²SCAN relaxation (4 atoms, 4,050 k-points, 4 steps): 23 s on 16 vCPUs (AMD EPYC).", "B3LYP single point, 3 runs (4 atoms, 9×9×9 k-mesh): from 2.0 min to 4.4 min (both of those: spin-polarised) on 16 vCPUs (Intel Xeon), summing to 8.7 min.", "B3LYP relaxation (4 atoms, 9×9×9 k-mesh, 6 steps): 5.9 min on 16 vCPUs (AMD EPYC).", "Together these used 4.1 vCPU-hours."]}}